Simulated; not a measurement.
{"formula": "Co4InO8", "space_group": "C2/m", "property": "Bader charges", "method": {"name": "r²SCAN+U (U = 2.3 eV on Co), with Bader's analysis of the density", "program": "our DFT code", "known_error": "In our tests on over 100 crystals, our DFT code's and VASP's mean charges of an element differed by 0.01 e in the median, and by about 0.3 e at most, in perchlorates, where our DFT code's match a calculation with all the electrons."}, "notes": ["Sites are numbered by element in the order of the structure's list, and are given only where an element's atoms differ by 0.05 e or more.", "A Bader charge is not an oxidation state: in a salt it's usually smaller, and in an alloy it also counts how the atoms share the space.", "Our own script averages the atoms' charges, and gives any maximum of the density on a bond between two like atoms of a non-metal or metalloid to those atoms.", "The remaining notes are on the crystal's structure and ground state.", "In our tests on oxides, the gap in r²SCAN with a U missed measured ones by 0.5 eV on average, and was about as often too wide as too narrow.", "r²SCAN+U can choose the wrong magnetic order, or give one to a crystal that really has none.", "With a U, an order of the d orbitals can distort a crystal far more than it really does."], "structure": {"cell": {"a": 9.66, "b": 5.634, "c": 6.086, "beta": 122.88}, "sites": [["Co", "2a", 0, 0, 0], ["Co", "2b", 0, 0.5, 0], ["Co", "4e", 0.25, 0.25, 0], ["In", "2c", 0, 0, 0.5], ["O", "4i", 0.2258, 0, 0.1833], ["O", "4i", 0.2608, 0, 0.8015], ["O", "8j", 0.0164, 0.2423, 0.8014]], "relaxed_in": "r²SCAN+U (U = 2.3 eV on Co)", "starting_structure": "a calculated one from the Alexandria database"}, "values": {"mean_charges_e": {"Co": 1.55, "In": 2.03, "O": -1.03}, "charges_of_unlike_sites_e": {"Co1": 1.63, "Co2": 1.6, "Co3": 1.48, "O1": -0.94, "O2": -1.08, "O3": -1.05}, "mean_basin_volumes_Å3": {"Co": 7.0, "In": 12.7, "O": 12.3}}, "ground_state": {"method": "r²SCAN+U", "program": "our DFT code", "energy_above_hull_meV_per_atom": 115, "magnetic_order": "antiferromagnetic"}, "notes_on_the_results": {"notes": ["The remaining notes are on the crystal's structure and ground state.", "The crystal's relaxation began in space group R-3m with 13 atoms in the primitive cell, and didn't keep that symmetry."]}, "run_times": {"this_property": ["Our DFT code, r²SCAN+U single point with Bader charges (26 atoms, 147 k-points, spin-polarised): 2.7 min on 16 vCPUs (AMD EPYC)."]}}